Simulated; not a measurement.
{"formula": "RbMnCrF6", "space_group": "P312", "property": "orbital make-up of the electronic states", "method": {"name": "r²SCAN+U (U = 1.7 eV on Mn and 1 eV on Cr), with Löwdin's projections of the states", "program": "our DFT code", "known_error": "In our tests on eleven compounds of Cr to Ni, VASP's U, which acts on other orbitals than our DFT code's, gave the d states 1 to 9 points more of the valence edge, in one made the lowest empty state another band's, and moved the d states' centre up by up to 0.4 eV and the anion's p down by up to 0.6 in the five where those were compared, while another choice of orbitals often changes a share by 10 to 60% of itself."}, "notes": ["Our DFT code projects the states on free atoms' orbitals, made orthogonal by Löwdin's method, and our own script averages over energy, so counts and shares are approximate.", "A shell's centre is the mean energy of the middle 80% of its filled states, over all its element's atoms, and its marks are the means around their 10% and 90% points. Its count includes its share of the bonds, so a formally empty shell has one too.", "What a shell has below the lowest energy that is counted, as in the 2s bands of N, O and F, is left out, so its count can be short.", "Energies are from the valence-band top, and states are counted down to −12 eV, or −17 for Rb 4p. A shell may have gaps between its marks, so its centre is a mean and needn't be a level. Weight in a distant band can pull a mark far out, and the centre too.", "The U lowers the filled states of the shell that it acts on and raises the empty ones, so these figures depend on its size.", "The shares of the highest filled and the lowest empty state are means over any states that are degenerate with them. Those within 0.3 eV can differ, since a flatter band nearby can outweigh that state.", "The rest of the states lies in shells that aren't named, such as most elements' outer s, or in no orbital, as between the atoms. Most metals' empty p shells aren't projected on, so their neighbours' counts and shares take in part of that weight.", "These states are calculated without spin–orbit coupling, which would split Rb 4p.", "The remaining notes are on the crystal's structure and ground state.", "In our tests on five chlorides and bromides, the gap in r²SCAN with a U was up to 1.5 eV too narrow. We have tested no fluoride, whose gap may be several eV too narrow.", "r²SCAN+U can choose the wrong magnetic order, or give one to a crystal that really has none."], "caution": "The crystal's structure or ground state is in some doubt; see the notes after the results.", "structure": {"cell": {"a": 5.441, "c": 5.998}, "sites": [["Rb", "1a", 0, 0, 0], ["Mn", "1d", "1/3", "2/3", 0.5], ["Cr", "1f", "2/3", "1/3", 0.5], ["F", "6l", 0.3894, 0.0281, 0.6797]], "relaxed_in": "r²SCAN+U (U = 1.7 eV on Mn and 1 eV on Cr)", "starting_structure": "a calculated one from the Alexandria database"}, "values": {"filled_shells": {"Rb 4p": {"electrons_per_atom": 6.0, "centre_eV": -8.82, "lower_mark_eV": -8.9, "upper_mark_eV": -8.5}, "Mn 3d": {"electrons_per_atom": 5.1, "centre_eV": -1.62, "lower_mark_eV": -4.9, "upper_mark_eV": 0.0}, "Cr 3d": {"electrons_per_atom": 3.9, "centre_eV": -2.5, "lower_mark_eV": -5.5, "upper_mark_eV": -0.5}, "F 2p": {"electrons_per_atom": 5.7, "centre_eV": -4.12, "lower_mark_eV": -5.4, "upper_mark_eV": -2.7}}, "shares_within_0.3_eV_of_the_valence_band_top_percent": {"Mn 3d": 59, "F 2p": 30, "Cr 3d": 9, "the rest": 2}, "shares_within_0.3_eV_of_the_conduction_band_bottom_percent": {"Cr 3d": 73, "F 2p": 20, "the rest": 7}, "shares_of_the_highest_filled_state_percent": {"Mn 3d": 54, "F 2p": 31, "Cr 3d": 12, "the rest": 2}, "shares_of_the_lowest_empty_state_percent": {"Cr 3d": 74, "F 2p": 18, "the rest": 8}, "other_spins_edge_below_the_valence_band_top_eV": 2.98, "other_spins_edge_above_the_conduction_band_bottom_eV": 0.91, "top_and_bottom_have_opposite_spins": false}, "ground_state": {"method": "r²SCAN+U", "program": "our DFT code", "energy_above_hull_meV_per_atom": 8, "magnetic_order": "ferromagnetic", "kind_of_order_is_decided_in_this_method": false}, "notes_on_the_results": {"notes": ["The highest energy at which Rb 4p holds most of the states is −8.71 eV, and the next band begins 2.80 eV above that.", "The remaining notes are on the crystal's structure and ground state.", "Another structure of this formula, one from our own calculations in space group Imma, lies 8 meV per atom below the crystal.", "The magnetic order is undecided, since the lowest states are too close to rank with confidence."]}, "run_times": {"this_property": ["Our DFT code, r²SCAN+U single point with density of states (9 atoms, 180 k-points, 1,440-point k-mesh for the density of states, spin-polarised): 51 s on 16 vCPUs (Intel Xeon)."]}}